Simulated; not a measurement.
{"material": "amorphous Si₃₃Ge₃₂Te₃₅", "nominal_atomic_percent": {"Ge": 32.0, "Si": 33.0, "Te": 35.0}, "how_its_cells_were_made": "A learned potential (a NEP) cooled 6 melts of about 100 atoms (starting temperature 1200 K) at 0.7 K/ps, under 0.3 GPa, and another, PET-MAD, annealed them. VASP, in r²SCAN+rVV10 without spin, then relaxed each glass's atoms and volume at 0 K. The melts were cooled under a load, which was chosen to bring six trial glasses near their measured densities. So fast a quench leaves more disorder than a real glass has, and the composition may really crystallise or unmix.", "cell": "Number 4 of 6. One cell's values scatter about the glass's.", "atoms_in_the_cell": {"Ge": 32, "Si": 33, "Te": 35}, "structure": {"method": "A learned potential's quench, last relaxed in r²SCAN+rVV10 by our DFT code.", "cubic_cell_side_angstrom": 14.006, "positions_angstrom": {"Ge": [[5.46, 6.04, 2.23], [3.13, 2.83, 13.59], [6.49, 13.1, 7.46], [9.87, 5.86, 0.83], [12.65, 6.15, 11.52], [13.98, 0.88, 7.78], [1.76, 0.34, 9.79], [9.38, 8.51, 12.08], [9.12, 13.39, 2.45], [1.94, 8.83, 12.79], [5.88, 6.59, 13.67], [12.48, 9.52, 3.34], [11.0, 7.73, 10.41], [11.52, 0.83, 7.95], [9.78, 3.42, 1.14], [5.58, 0.77, 8.97], [12.3, 12.25, 10.99], [10.48, 2.88, 7.19], [1.61, 0.4, 3.93], [5.44, 2.09, 5.56], [0.82, 0.11, 1.48], [3.42, 7.14, 3.43], [9.72, 1.64, 13.3], [11.84, 9.19, 5.76], [4.89, 7.57, 9.82], [2.38, 7.84, 9.16], [1.59, 11.88, 4.68], [8.33, 6.54, 13.05], [10.68, 9.8, 13.73], [11.96, 11.65, 6.18], [8.99, 0.33, 4.8], [8.84, 4.92, 11.26]], "Si": [[11.6, 2.19, 11.76], [11.24, 0.37, 10.28], [10.31, 6.52, 8.42], [10.24, 13.25, 6.65], [9.91, 6.33, 4.6], [10.44, 9.41, 2.08], [6.58, 8.83, 5.04], [8.85, 11.02, 2.64], [8.65, 12.49, 8.19], [0.05, 6.22, 6.05], [4.34, 11.16, 10.07], [6.94, 3.86, 6.14], [8.29, 5.45, 9.02], [7.78, 8.56, 7.1], [8.56, 4.34, 4.52], [7.92, 10.05, 10.98], [5.67, 9.48, 11.03], [9.99, 2.55, 4.85], [7.0, 7.92, 2.82], [9.92, 7.75, 6.46], [13.89, 2.02, 12.38], [8.25, 3.29, 8.03], [4.93, 0.39, 2.23], [6.63, 6.93, 8.32], [8.98, 13.9, 10.05], [8.6, 10.2, 8.71], [11.15, 4.25, 10.8], [10.7, 12.05, 12.92], [7.57, 1.78, 9.74], [6.6, 0.01, 5.28], [0.3, 9.37, 1.72], [9.3, 7.4, 2.62], [11.55, 4.57, 8.47]], "Te": [[11.24, 13.72, 0.83], [3.29, 0.06, 0.31], [7.09, 0.38, 0.94], [4.63, 11.31, 7.57], [11.6, 2.55, 2.91], [0.14, 8.6, 6.9], [4.66, 13.5, 11.04], [12.91, 12.16, 3.76], [13.31, 10.03, 13.45], [1.96, 10.37, 10.26], [13.99, 1.85, 5.28], [7.4, 3.76, 2.33], [0.04, 4.68, 8.08], [2.09, 11.12, 1.93], [5.39, 5.81, 6.4], [11.11, 10.1, 9.13], [4.67, 9.0, 13.3], [2.06, 5.29, 4.84], [12.33, 6.27, 0.15], [3.78, 2.1, 7.64], [6.89, 10.1, 1.39], [0.45, 13.54, 12.21], [3.96, 9.07, 5.21], [1.6, 6.59, 11.4], [0.15, 12.23, 7.49], [7.33, 2.89, 12.02], [8.23, 10.85, 5.06], [1.95, 2.83, 11.02], [8.23, 12.49, 12.09], [5.1, 5.48, 11.38], [3.82, 2.36, 3.49], [12.43, 5.95, 4.11], [0.59, 2.9, 0.68], [5.06, 12.54, 3.89], [1.61, 7.23, 1.39]]}}, "density": {"method": "The volume that VASP's r²SCAN+rVV10 gave after the learned potential's quench.", "known_error": "It was about 4% under the measured density in 32 chalcogenide glasses and films.", "g_per_cm3": 4.66}, "thermal_conductivity": {"method": "Calculated by the harmonic theory of Allen and Feldman, in r²SCAN+rVV10 without spin, by our plane-wave PAW DFT code. That relaxed the cell's atoms again at its volume, to 0.003 eV/Å, and found its force constants by perturbation theory, at 300 eV and Γ. They were interpolated to 4×4×4 wavevectors. The long-ranged forces of the Born charges are left out in this cell, where the filled and empty levels at that k-point, which may be a defect's, lie within 0.5 eV, and the levels there are smeared by 0.05 eV. A mode's diffusivity sums its couplings to the others by the heat flux, and we gave that sum's delta function a Gaussian's standard deviation of 0.49 meV, which is four spacings of the lower half of the modes. The modes have Bose–Einstein statistics, and the structure is frozen at every temperature. Anharmonicity, the long free paths of sound waves, any electrons' heat and a film's interfaces are left out.", "known_error": "It usually reads low, and it failed its check on changes. For about 35 chalcogenide glasses and films at room temperature, it gave a median of about 0.75 of the measured value, and 0.6 to 1.15 for eight in ten. Most bulk selenides read about 0.7, as did Ge₂Sb₂Te₅, the best-measured film, while one laboratory's films and two Te-rich glasses mostly read high. It followed the changes among bulk Ge–Ga–Se glasses, but among like tellurides it did worse than assuming none. Other temperatures are unchecked, and many such glasses soften or crystallise below 600 K.", "at_300_k_w_per_m_k": 0.178, "along_x_y_and_z_at_300_k_w_per_m_k": [0.157, 0.193, 0.185], "by_temperature_w_per_m_k": {"100 K": 0.155, "150 K": 0.167, "200 K": 0.173, "250 K": 0.176, "300 K": 0.178, "400 K": 0.18, "500 K": 0.181, "600 K": 0.181}}, "run_times": ["r²SCAN+rVV10 relaxation, perturbation theory and Allen–Feldman sums in our DFT code (100 atoms): 700 s on 16 vCPUs (AMD EPYC)."]}